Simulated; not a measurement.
{"formula": "Ba2TaO3N", "space_group": "Immm", "property": "elastic stiffness", "method": {"name": "r²SCAN, from the stresses under strains of about 1% with the atoms relaxed, at 0 K", "program": "dft", "known_error": "In our tests of r²SCAN on semiconductors and insulators without moments, the bulk modulus was typically 6% from the measured one (167 crystals), and the shear modulus 4%, mostly too high (57)."}, "notes": ["The constants are the independent ones, in Voigt's notation, with x along a and y in the plane of a and b.", "The first three moduli are a polycrystal's, as Hill's means of Reuss's and Voigt's bounds, and they give the sound speeds and the Debye temperature. The hydrostatic bulk modulus is a single crystal's, in the limit of zero pressure. The minimum conductivity is Cahill's estimate of what vibrations alone would carry in the same solid fully disordered, at high temperature, and isn't the crystal's.", "An elastically stable crystal can still have unstable vibrations.", "The values leave out spin–orbit coupling.", "The remaining notes are on the crystal's structure and ground state.", "The gap in r²SCAN is typically 20 to 30% too narrow, by our tests."], "caution": "The crystal's structure or ground state is in some doubt; see the notes after the results.", "values": {"bulk_modulus_GPa": 123, "shear_modulus_GPa": 64.0, "young_modulus_GPa": 164, "poisson_ratio": 0.28, "elastically_stable": true, "elastic_constants_GPa": {"C11": 258, "C12": 72.1, "C13": 69.5, "C22": 280, "C23": 58.8, "C33": 188, "C44": 40.4, "C55": 39.5, "C66": 90.2}, "density_g_per_cm3": 7.57, "hydrostatic_bulk_modulus_GPa": 121, "bulk_modulus_bounds_GPa": [121, 125], "shear_modulus_bounds_GPa": [58.9, 69.0], "universal_anisotropy_index": 0.89, "bulk_over_shear_modulus": 1.93, "young_moduli_along_x_y_z_GPa": [222, 251, 163], "linear_compressibilities_along_x_y_z_per_TPa": [2.24, 2.19, 3.82], "longitudinal_sound_speed_km_per_s": 5.25, "transverse_sound_speed_km_per_s": 2.91, "mean_sound_speed_km_per_s": 3.24, "debye_temperature_K": 381, "minimum_lattice_thermal_conductivity_W_per_m_K": 0.96}, "structure": {"cell": {"a": 4.08, "b": 4.122, "c": 13.5}, "sites": [["Ba", "4i", 0, 0, 0.3541], ["Ta", "2a", 0, 0, 0], ["O", "2b", 0, 0.5, 0.5], ["O", "4i", 0, 0, 0.1504], ["N", "2d", 0.5, 0, 0.5]], "relaxed_in": "r²SCAN", "starting_structure": "a calculated one, made by putting other elements into a structure from the Materials Project or the Crystallography Open Database and relaxing it with the learned potential PET-OMat"}, "ground_state": {"method": "r²SCAN", "program": "dft", "energy_above_hull_meV_per_atom": 42, "magnetic_order": "none"}, "notes_on_the_results": {"notes": ["The remaining notes are on the crystal's structure and ground state.", "The crystal lies 42 meV per atom above another structure of this formula, one from OQMD in space group Cmcm."]}, "run_times": {"this_property": ["r²SCAN relaxation in a fixed cell for the elastic constants, 7 runs (7 atoms, 147 k-points): from 17 s (4 steps) to 22 s (5 steps) on 4 vCPUs (Intel Xeon), summing to 2.3 min."]}}